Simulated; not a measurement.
{"formula": "Rb4AuOI", "space_group": "Cmcm", "property": "electric field gradients and quadrupole couplings", "method": {"name": "r²SCAN+rVV10", "program": "dft", "known_error": "These runs use's own PAW data, which differ from the ground state's."}, "notes": ["The gradients are for atoms at rest. Vzz is the tensor's principal value of largest size. A coupling is the size of eQVzz/h, for the isotope's tabulated quadrupole moment Q (Stone, IAEA, INDC(NDS)-0833, 2021). A site's number counts its element's sites in the structure's order.", "Spin–orbit coupling is left out, which can move the gradients at and beside Au and I. In our tests it moved some heavy elements' by next to nothing, and Bi's in Bi₂Se₃ by over half."], "caution": "Some of these results are doubtful; see the notes after them.", "values": {"sites": {"Rb1": {"Vzz_1e21_V_per_m2": -8.75, "asymmetry": 0.13, "isotope": "87Rb", "quadrupole_coupling_size_MHz": 28.3, "highest_NQR_line_MHz": 14.2}, "Rb2": {"Vzz_1e21_V_per_m2": -10.3, "asymmetry": 0.11, "isotope": "87Rb", "quadrupole_coupling_size_MHz": 33.3, "highest_NQR_line_MHz": 16.7}, "Rb3": {"Vzz_1e21_V_per_m2": -18.5, "asymmetry": 0.11, "isotope": "87Rb", "quadrupole_coupling_size_MHz": 59.7, "highest_NQR_line_MHz": 29.9}, "Au": {"Vzz_1e21_V_per_m2": -1.05, "asymmetry": 0.87, "Vzz_axis": "along b (towards a neighbouring Rb)", "isotope": "197Au", "quadrupole_coupling_size_MHz": 13.9, "highest_NQR_line_MHz": 7.77}, "O": {"Vzz_1e21_V_per_m2": 1.17, "asymmetry": 0.11, "isotope": "17O", "quadrupole_coupling_size_MHz": 0.721, "highest_NQR_line_MHz": 0.216}, "I": {"Vzz_1e21_V_per_m2": -3.46, "asymmetry": 0.22, "isotope": "127I", "quadrupole_coupling_size_MHz": 57.6, "highest_NQR_line_MHz": 17.1}}}, "structure": {"cell": {"a": 7.71, "b": 17.628, "c": 7.702}, "sites": [["Rb", "4c", 0, 0.094, 0.25], ["Rb", "4c", 0, 0.398, 0.25], ["Rb", "8d", 0.25, 0.25, 0], ["Au", "4c", 0, 0.8892, 0.25], ["O", "4c", 0, 0.2462, 0.25], ["I", "4c", 0, 0.6031, 0.25]], "relaxed_in": "r²SCAN+rVV10", "starting_structure": "a calculated one from the Alexandria database"}, "ground_state": {"method": "r²SCAN+rVV10", "program": "dft", "energy_above_hull_meV_per_atom": 35, "magnetic_order": "none"}, "notes_on_the_results": {"notes": ["By Löwdin's projections in the DFT code, Au's d orbitals hold 9.96 electrons, and dxy + dx²−y² − (dxz + dyz)/2 − dz² is 0.00, with z along the axis of Vzz. These counts move charge from anions to cations, so they compare only between sites with like neighbours, and to about 0.03 electron. A positive imbalance makes Vzz more positive, but uneven p orbitals, which aren't counted, often outweigh it.", "The gradient at Au is less sure than the known error says. Those of linear gold(I) were 11 to 38% too small, and those of square-planar gold(III) up to 1.9 mm/s off, most of all where the measured one is near zero.", "Where the asymmetry is near 1, Vzz's sign and axis say little.", "The remaining notes are on the crystal's structure and ground state.", "In our tests on compounds of Rh, Ir, Pd, Pt or Au with oxygen or a halogen, so narrow a gap in r²SCAN+rVV10 was typically 45 to 65% narrower than HSE06's, which may itself be too wide."]}, "run_times": {"this_property": ["r²SCAN+rVV10 single point with electric field gradients (14 atoms, 90 k-points): 81 s on 4 vCPUs (Intel Xeon).", "r²SCAN+rVV10 single point (14 atoms, 90 k-points): 23 s on 16 vCPUs (Intel Xeon).", "Together these used 12 vCPU-minutes."]}}